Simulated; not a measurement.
{"formula": "Ca5SeS4", "space_group": "C2/m", "property": "point defect", "of": {"defect": "S vacancy", "site": ["S", "4i", 0.4006, 0, 0.0993]}, "method": {"name": "DD-RSH-CAM supercell at one k-point, with the atoms held where r²SCAN left them after a search in PBEsol, and corrected for its size", "program": "VASP 6.6.1, with our DFT code for the band gap and the permittivities, and pydefect 0.10.1 for the correction", "known_error": "Seven anion vacancies' levels were 0.2 eV from measured ones on average."}, "notes": ["The remaining notes are on the crystal's structure and ground state.", "The gap in r²SCAN is typically 20 to 30% too narrow, by our tests."], "caution": "Some of these results are doubtful; see the notes after them.", "values": {"host_band_gap_eV": 3.99, "stable_charges": [2, 1, 0], "further_charges_may_be_stable": true, "transition_levels": [{"charges": "+2/+1", "above_valence_band_eV": 2.0, "below_conduction_band_eV": 1.99}, {"charges": "+1/0", "above_valence_band_eV": 3.04, "below_conduction_band_eV": 0.96}]}, "structure": {"cell": {"a": 13.471, "b": 4.06, "c": 9.952, "beta": 119.5}, "sites": [["Ca", "2a", 0, 0, 0], ["Ca", "4i", 0.2022, 0, 0.805], ["Ca", "4i", 0.3968, 0, 0.6038], ["Se", "2c", 0, 0, 0.5], ["S", "4i", 0.2004, 0, 0.298], ["S", "4i", 0.4006, 0, 0.0993]], "relaxed_in": "r²SCAN", "starting_structure": "a calculated one from the Alexandria database"}, "ground_state": {"method": "r²SCAN", "program": "our DFT code", "energy_above_hull_meV_per_atom": 6, "magnetic_order": "none"}, "notes_on_the_results": {"notes": ["Charges from +2 to 0 were calculated, in a supercell of 50 atoms whose images lie 10.0 Å apart. There, at one mean-value k-point, away from Γ, VASP relaxed seven defect structures with PBEsol, and then, with r²SCAN, the best at each charge that the defect held. A relaxation stops, often at its first step in the second functional, once it is predicted to gain under 4 meV more in the first or 8 meV in the second, and that gain is counted. One that runs out of steps may have up to 50 meV left. The size correction (after Kumagai and Oba) uses a static permittivity of 10.9 to 11.0 by axis. Of two sites it is on the one that is lowest at a charge of +2, by 0.03 eV in PBEsol. Its other charges were started only there, and on another site its levels may differ.", "VASP then ran DD-RSH-CAM on three of the defect's structures and on the perfect cell, with the atoms held. Those are the states that were stable in r²SCAN or might become so, and the hybrid hasn't tested any other charge. The valence-band top is the perfect cell's highest level, moved by r²SCAN's step from its k-point to the true top, and the gap of 4.0 eV is DD-RSH-CAM's by our DFT code. DD-RSH-CAM's share of exact exchange falls from 100% at short range to 21% at long range, which is the inverse of the crystal's electronic permittivity, and is half way between at 0.4 Å.", "As the Fermi level rises through the gap, the defect's charge goes from +2 to +1, then 0. (+2/+1) lies 2.00 eV above the valence-band top and 1.99 eV below the conduction-band bottom. (+1/0) lies 3.04 eV above the valence-band top and 0.96 eV below the conduction-band bottom. No negative state was found to be stable in the gap.", "Counting from the valence-band top, the study from r²SCAN's energies, in HSE06's gap of 3.2 eV, has (+2/+1) at 1.55 eV; (+1/0) at 2.65 eV. That puts (+2/+1) 1.68 eV and (+1/0) 0.58 eV below HSE06's conduction-band bottom.", "At a charge of +2, its 6 nearest Ca (at first 2.83 to 2.87 Å away) move about 0.25 Å outwards. At a charge of +1, with one unpaired electron and 58% of the atoms' spin on six Ca, its 6 nearest Ca (at first 2.83 to 2.87 Å away) move about 0.1 Å outwards. At a charge of 0, its 6 nearest Ca (at first 2.83 to 2.87 Å away) move about 0.05 Å inwards.", "No run was made at a negative charge, since the search stops where PBEsol shows no level of the defect's own for more electrons, so such a state isn't ruled out."]}, "run_times": {"this_property": ["Our DFT code, r²SCAN DFPT permittivity and Born charges with their ground state (10 atoms, 48 k-points, further k-points of its own for the field's response): 15 s on 16 vCPUs (AMD EPYC).", "Our DFT code, RPA@r²SCAN dielectric matrix at one q-point with its ground state (10 atoms, 3 k-points, 988 empty bands, 150 eV screening cutoff): 14 s on 16 vCPUs (AMD EPYC).", "Our DFT code, DD-RSH-CAM single point (10 atoms, 54 k-points): 56 s on 16 vCPUs (AMD EPYC).", "Our DFT code, DD-RSH-CAM's screened stand-in single point with band energies (10 atoms, 54 k-points, bands at 2 k-points): 81 s on 16 vCPUs (AMD EPYC).", "Our DFT code, r²SCAN single point (10 atoms, 48 k-points): 5 s on 4 vCPUs (AMD EPYC).", "Our DFT code, HSE06 single point with band energies (10 atoms, 54 k-points, bands at 2 k-points): 95 s on 16 vCPUs (AMD EPYC).", "Our DFT code, r²SCAN single point with band energies (10 atoms, 108 k-points, bands at 4 k-points): 15 s on 4 vCPUs (AMD EPYC).", "Our DFT code, r²SCAN DFPT Γ-point phonons, permittivity and Born charges with their ground state (10 atoms, 48 k-points, further k-points of its own for the field's response): 38 s on 16 vCPUs (AMD EPYC).", "pydefect, finite-size charge corrections, 9 runs: 2 to 3 s each on 4 vCPUs, summing to 23 s.", "Its runs, timed or not, include those on the perfect crystal, and the semilocal search for the defect's structures."]}}